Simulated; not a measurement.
{"formula": "NdTeF", "space_group": "P4/nmm", "property": "lattice thermal conductivity", "of": {"temperature_K": 600}, "method": {"name": "the phonons' Boltzmann equation with three-phonon, four-phonon and isotope scattering, and wave-like tunnelling between branches, on forces from r²SCAN", "program": "Our DFT code, phono3py 4.13 and FourPhonon 1.3, with our own scripts for the force constants", "known_error": "In our tests near 300 K, some in PBEsol, crystals that were too anharmonic for this method or had imaginary modes came out at 0.3 to 4 times the measured value."}, "notes": ["The crystal is taken as perfectly ordered, and any mixing of its elements on one kind of site, as in a solid solution, would usually lower the conductivity, and greatly if their masses differ widely.", "Wavevectors q are in the reciprocal axes of the conventional cell.", "Our tests of these vibrations against measurement had no crystal with a partly filled 4f shell in the core.", "The values leave out spin–orbit coupling.", "The remaining notes are on the crystal's structure and ground state.", "Nd is calculated as trivalent, with its 4f electrons held in the core, so their moment and levels are left out. Its PAW file is pslibrary's, regenerated with an added f projector that was set by agreement with VASP.", "With spin–orbit coupling a gap in r²SCAN is usually too narrow, so it needn't be nearer the real one than the gap without.", "The ground state's values with spin–orbit coupling are our DFT code's without it, plus the changes that VASP finds in r²SCAN, since our DFT code can't add it with our PAW files that hold 4f electrons in the core."], "caution": "Some of these results are doubtful; see the notes after them.", "values": {"conductivity_W_per_m_K": null}, "structure": {"origin_choice": 2, "cell": {"a": 4.215, "c": 7.583}, "sites": [["Nd", "2c", 0.25, 0.25, 0.1963], ["Te", "2c", 0.25, 0.25, 0.6453], ["F", "2a", 0.75, 0.25, 0]], "relaxed_in": "r²SCAN", "starting_structure": "a calculated one from the Materials Project"}, "ground_state": {"method": "r²SCAN", "program": "our DFT code", "energy_above_hull_meV_per_atom": 46, "magnetic_order_without_4f_moments": "none"}, "notes_on_the_results": {"notes": ["The conductivity isn't settled, since at 600 K the calculated widths of its phonons are on average 10.0% of their frequencies, and we trust this perturbation theory only up to 8%. The fitted force constants give no imaginary phonon.", "The solution itself came to 1.29 W/(m K), as a mean over directions. That and the figures below may be far off, and count as no values. In our tests, crystals that were too anharmonic mostly came out at 0.4 to 0.9 times their measured conductivities, but CuI at 4 times. The force constants were fitted to the forces in 108 randomly displaced supercells, with Born charges found by perturbation theory in our DFT code with r²SCAN.", "By direction, the solution came to 1.51 W/(m K) in the plane of a and b, and 0.85 along c.", "The heat capacity is 1.82 MJ/(m³ K). In displacements as large as classical thermal motion's, the cubic forces are 22% of the harmonic ones. The strongest bonds set that figure, which says little of a loosely held atom. Over all the modes, most of which carry little heat, the phonons' widths are on average 10.0% of their frequencies. Four-phonon collisions make 16% of the scattering of those that carry the heat.", "Half of the heat is carried by phonons below 60 cm⁻¹, and nine tenths below 131, in a spectrum that reaches 363. Half is carried by free paths of over 4.5 nm, in modes that hold 2.9% of the heat capacity. Half is carried by phonons that are faster than 2.1 km/s, and half by those that live longer than 2.1 ps. These medians follow whichever modes still carry the heat, so more scattering can raise them.", "By frequency, in steps of 20 cm⁻¹ from zero, the shares of the heat are 9, 21, 20, 15, 7, 11, 10, 1, 0 and 1%, with 4% above 200. By branch, counted from the lowest at each wavevector, the first 6 carry 18, 21, 23, 4, 4 and 6%, and the other 12 together 24%.", "These are the 8 modes with the largest shares of the heat on this mesh of 2,025 wavevectors, each with its number of equivalent wavevectors, its frequency, speed and lifetime, and their joint share: branch 3 at q = (1/15, 0, 0), ×4, 22 cm⁻¹, 4.1 km/s, 23 ps, 4.0%; branch 3 at q = (1/15, 0, 1/9), ×8, 31 cm⁻¹, 4.2 km/s, 6.7 ps, 2.0%; branch 3 at q = (1/15, 1/15, 0), ×4, 34 cm⁻¹, 4.4 km/s, 10 ps, 1.8%; branch 2 at q = (1/15, 0, 0), ×4, 15 cm⁻¹, 2.9 km/s, 20 ps, 1.7%; branch 3 at q = (1/15, 1/15, 1/9), ×8, 40 cm⁻¹, 4.3 km/s, 5.1 ps, 1.4%; branch 3 at q = (2/15, 1/15, 1/9), ×16, 55 cm⁻¹, 4.0 km/s, 3.2 ps, 1.4%; branch 2 at q = (1/15, 0, 1/9), ×8, 19 cm⁻¹, 2.7 km/s, 10.0 ps, 1.2%; branch 3 at q = (2/15, 1/15, 0), ×8, 51 cm⁻¹, 4.2 km/s, 4.8 ps, 1.1%. The modes nearest Γ also stand for the longer waves that the mesh misses, so their shares, and those of the lowest frequencies, depend on the mesh. The four-phonon rates are sampled at random, so the lifetime and share of a mode that is scattered mostly that way can be far off.", "It would be 18% higher without four-phonon scattering, 1% higher with one isotope of each element, and 1% lower by relaxation times, which treat every collision as resisting the flow. Tunnelling between modes gives 14% of it, or 0.18 W/(m K), which is left out of the shares of the heat above. Our own correction for the longest sound waves, which phono3py's mesh samples poorly, gives 6% of the conductivity. In grains of 100 nm, whose walls scatter every phonon, it is 1.17 W/(m K), or 91% as much. That includes 0.18 W/(m K) of tunnelling, which was calculated again with the walls' scattering added to the modes' widths. Of the heat in those grains, tunnelling aside, half is carried below 65 cm⁻¹ and nine tenths below 133, and the lowest three branches carry 59%. With tunnelling, the conductivity within such a grain is 1.37 W/(m K) along a, 1.37 along b and 0.79 along c. Tunnelling isn't calculated again for the mean values without four-phonon scattering and with one isotope of each element, but is held at 0.18 W/(m K).", "By the fitted force constants, the lowest optical mode at Γ is 74 cm⁻¹, moving the atoms mostly perpendicular to c, with 61% of its kinetic energy on Nd and 39% on Te; and the lowest mode of the waves that double the cell, at Z, is 49 cm⁻¹, moving the atoms mostly perpendicular to c, with 60% of its kinetic energy on Te and 40% on Nd. A mode can be low because its atoms are heavy, so these shares needn't show which atom is held most loosely.", "At 600 K its phonons are strongly damped. Heat then also shifts their frequencies, which is left out, and can change the value by a third or more. The 4f levels of Nd, which scatter phonons and hold heat in a real crystal, are left out.", "A separate calculation of its harmonic spectrum, by frozen waves, found no imaginary mode at its own wavevectors.", "The remaining notes are on the crystal's structure and ground state.", "The ground state's band edges weren't searched for again with spin–orbit coupling, so its gap with that may be too wide.", "At its size, the gap in r²SCAN is typically 20 to 40% too narrow, by our tests, and can be under half the real one."]}, "run_times": {"this_property": ["Drawing of randomly displaced supercells: 1 s on 4 vCPUs (AMD EPYC).", "Our DFT code, r²SCAN single point, 108 runs: from 11 s (18 atoms, 12 k-points) to 33 s (30 atoms, 12 k-points) on 4 vCPUs (AMD EPYC), summing to 38 min.", "Our DFT code, r²SCAN single point, 4 runs (30 atoms): from 12 s (16 k-points) to 20 s (3×3×3 k-mesh) on 16 vCPUs (AMD EPYC), summing to 64 s.", "Our DFT code, r²SCAN DFPT permittivity and Born charges with their ground state (6 atoms, 192 k-points, 1,568-point k-mesh for the field's response in a reduced basis, 2,048-point k-mesh for the sum of the electric susceptibility): 51 s on 16 vCPUs (AMD EPYC).", "phono3py and FourPhonon, phonon Boltzmann transport with three-phonon scattering and randomly sampled four-phonon processes, after a fit of force constants to given forces (6 atoms, 2,025 three-phonon q-points): 3.2 min on 16 vCPUs (AMD EPYC).", "Together these used 3.9 vCPU-hours."]}}